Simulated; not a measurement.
{"property": "XPS core-level shifts at a defect", "host": "bixbyite In₂O₃", "formula": "In2O3", "space_group": "Ia-3", "defect": "W on a site of In", "symbol": "W_In(+3)", "charge": 3, "series": ["Core-level shifts of the host's atoms around a guest on a site of In in bixbyite In₂O₃"], "method": "Every value is calculated by DFT, and not measured, in the plane-wave PAW program VASP 6.6.1. The cell has 160 sites, on a lattice from r²SCAN in our DFT code, with one mean-value k-point, a cutoff of 410 eV and the PAW files In_d, O and W_sv. The start is the lowest state of this charge in an earlier search of many sites, shapes and spins, in r²SCAN and HSE06. Its relaxation is in the meta-GGA r²SCAN, as a closed shell. That state's bonds, charges and core levels are used to choose at most three atoms, within 5.5 Å of the defect. On that structure, r²SCAN, the screened hybrid HSE06 and the GGA PBEsol give each one's binding energy as the difference of two total energies (ΔSCF), without and with a whole core hole. Its electron leaves the cell, the valence electrons relax, and the atoms and the other core electrons are held. The hole has no spin, and there is no spin–orbit coupling. Such an energy holds a constant of the PAW file, so only its shift is given, from a reference in the same supercell. Our own code aligns each cell with the perfect one by its far atoms' core levels, and takes out the potential of a charged defect's images, as Kumagai and Oba's point charges (Phys. Rev. B 89, 195205) in the crystal's calculated static permittivity. Bader charges are from critic2, with the smooth valence density summed in the whole density's basins, so they can differ from all-electron ones. The warm-ups start from neutral atoms' density, which in a charged cell draws a harmless warning from VASP's mixer (BRMIX).", "definitions": "A positive shift is to a higher binding energy. It's that between two peaks of one sample, with one Fermi level, in the limit of few defects. A defect that moves the Fermi level also moves all the peaks together, which isn't counted. A charged defect's own potential is counted, with no screening by free carriers or by a nearby defect of the other sign. The initial-state part is from the Kohn–Sham core level in the ground state, and the screening part is the rest, which is negative where the electrons screen the hole better than at the reference. The final state is the one that an SCF with a closed shell reached, and there are no satellites, widths or intensities. Few atoms lie beside a dilute defect, so a shift doesn't show that its peak could be seen. A small v is a vacancy.", "lab_check": "This method missed its lab check, whose mark was a mean miss of 25%. On 36 shifts of a host's atom with one or two known bonds changed, r²SCAN's mean miss was 0.63 eV, or 56% of the measured shifts' mean size (59% in HSE06 and 52% in PBEsol). Of the 34 that were measured at 0.3 eV or more, it gave 33 the right sign and 1 almost no shift, but it gave the smaller shift of Si–H in silicon the wrong sign. All are lines of O, C, Si, Ge or As, so no metal's line was checked, and none was measured at a lone defect in a bulk crystal. They are of the same bond at a surface, at an interface or in a film, where its strain, screening and charge differ. Our shift was too large in 13 of the 14 where our defect was charged (mostly O–H), and too small in 15 of the 22 where it was neutral. On 6 shifts between two forms of a guest, mostly in heavily doped or implanted samples, r²SCAN's mean miss was 2.55 eV (89%), with every sign right. Most of that miss is from two shifts in SiO₂ between forms of opposite charge, which it made about 2.5 times too large.", "known_error": "In our tests in r²SCAN, a cell about twice as large moved 35 shifts at 16 charged defects by a mean 0.02 eV (1.5% of their mean size) and at most 0.08, and 12 shifts at 6 neutral ones by a mean 0.04 eV (6%) and at most 0.15, at a deep defect in silicon. A cutoff of 600 eV with harder PAW files for the light elements moved 20 shifts by a mean 0.01 eV (0.7%). Like atoms' core levels in the perfect cells differ by up to 0.04 eV, and mostly by under 0.01, so a shift of under 0.1 eV means little. Searching 61 defects again, with three times the random moves, found a lower state at 7 of their 183 stable charges (4%).", "notes": ["W's own line isn't given, as this defect is the reference for W's other forms in this crystal."], "lines": [{"line": "O 1s", "atom": "O4", "which": "the O whose bonds the defect changes most, or one of several such, which is on or near a site of its own, 1.9 Å from the nearest part of the defect", "neighbours_in_r²SCAN": "1 W at 1.88 Å and 3 In at 2.32 to 2.43 Å", "Bader_charge_in_r²SCAN_e": -1.18, "against": "the line of O in the perfect crystal", "shift_eV": {"r²SCAN": 1.99, "HSE06": 2.06, "PBEsol": 1.84}, "agreement_between_methods": "The three methods agree on the sign. They span 0.22 eV, or 11% of their mean size.", "parts_in_r²SCAN_eV": {"initial_state": 2.13, "screening": -0.14}, "alignment_and_images_included_in_r²SCAN_eV": 0.83, "reference_sites_in_r²SCAN": [{"neighbours": "4 In at 2.13 to 2.23 Å", "Bader_charge_e": -1.29}]}, {"line": "In 3d", "atom": "In10", "which": "of the In at and around the defect, the one with the largest initial-state shift, which is on or near a site of its own, 3.4 Å from the nearest part of the defect", "neighbours_in_r²SCAN": "6 O at 2.13 to 2.40 Å", "Bader_charge_in_r²SCAN_e": 1.94, "against": "the line of In on the same kind of site in the perfect crystal", "shift_eV": {"r²SCAN": 1.22, "HSE06": 1.26, "PBEsol": 1.16}, "shift_from_the_mean_line_of_all_its_sites_eV": {"r²SCAN": 1.18, "HSE06": 1.21, "PBEsol": 1.13}, "agreement_between_methods": "The three methods agree on the sign. They span 0.10 eV, or 8% of their mean size.", "parts_in_r²SCAN_eV": {"initial_state": 1.25, "screening": -0.03}, "alignment_and_images_included_in_r²SCAN_eV": 0.79, "reference_sites_in_r²SCAN": [{"is_this_atom's": true, "share": 0.25, "neighbours": "6 O at 2.18 Å", "Bader_charge_e": 1.94, "shift_from_the_mean_eV": -0.04}, {"share": 0.75, "neighbours": "6 O at 2.13 to 2.23 Å", "Bader_charge_e": 1.93, "shift_from_the_mean_eV": 0.01}]}], "structure_in_r²SCAN": {"shape": "One W lies on a 6-fold site of In, with 6 O at 1.88 to 2.11 Å. The site of In that holds W is of kind 2 of 2, which has 6 O at 2.13 to 2.23 Å in the perfect crystal.", "largest_force_eV_per_Å": 0.03, "triplet_above_the_closed_shell_at_this_structure_and_k_point_eV": 2.29, "nearest_and_most_shifted_atoms": {"columns": "atom, x, y and z (Å from the defect's middle), Bader charge (e), and initial-state shift (eV; In 3d and O 1s) from its own site in the perfect crystal, or for one of the defect's own atoms from its reference", "rows": ["W1 0.000 0.000 0.000 +3.01 –", "O2 0.964 -1.372 0.844 -1.18 +2.09", "O3 -0.964 -1.372 -0.844 -1.18 +2.09", "O4 -1.361 0.591 1.160 -1.18 +2.13", "O5 1.362 0.591 -1.160 -1.18 +2.12", "O6 -1.110 1.193 -1.339 -1.27 +1.55", "O7 1.111 1.193 1.339 -1.27 +1.54", "In8 2.590 -0.290 2.232 +1.93 +1.16", "In9 -2.590 -0.290 -2.232 +1.93 +1.16", "In10 -2.559 2.289 -0.045 +1.94 +1.25", "In11 2.560 2.289 0.045 +1.94 +1.25", "In12 -0.310 2.277 2.565 +1.93 +1.14", "In13 0.311 2.276 -2.566 +1.93 +1.13", "O14 1.108 3.494 -0.965 -1.27 +1.12", "O15 -1.108 3.495 0.966 -1.27 +1.12", "In16 -2.576 -2.876 0.020 +1.94 +1.03"]}, "primitive_cell_Å": ["5.0785 5.0785 5.0785", "5.0785 -5.0785 -5.0785", "-5.0785 5.0785 -5.0785"], "supercell_matrix": [[-1, 1, 0], [-1, -1, -2], [-1, -2, -1]], "nearest_image_Å": 14.4}, "run_times": ["r²SCAN relaxation in VASP, with core levels and a triplet's single point (160 atoms): 1,832 s on 16 vCPUs (AMD EPYC).", "r²SCAN relaxation of the perfect cell in VASP, with core levels and Bader charges (160 atoms): 545 s on 16 vCPUs (AMD EPYC).", "r²SCAN single point in VASP, and its Bader charges in critic2, 2 runs (160 atoms): 965 to 1,185 s each on 16 vCPUs (AMD EPYC).", "r²SCAN single points without a core hole and with each, in VASP, from a semilocal warm-up, 3 runs (160 atoms): 1,473 to 2,514 s each on 16 vCPUs (AMD EPYC).", "HSE06 single point without a core hole, in VASP, from a semilocal warm-up, 2 runs (160 atoms): 1,614 to 2,297 s each on 16 vCPUs (AMD EPYC, Intel Xeon).", "HSE06 single point with a core hole, in VASP, from a semilocal warm-up, 5 runs (160 atoms): 1,408 to 2,764 s each on 16 vCPUs (AMD EPYC, Intel Xeon).", "PBEsol single points without a core hole and with each, in VASP, from a semilocal warm-up, 3 runs (160 atoms): 446 to 1,126 s each on 16 vCPUs (AMD EPYC).", "PBEsol single point without a core hole, in VASP, from a semilocal warm-up (160 atoms): 215 s on 16 vCPUs (AMD EPYC)."]}